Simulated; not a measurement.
{"material": "amorphous As₄₅Se₅₅", "family": "infrared chalcogenide glasses", "design": {"base": "As", "second": "Se", "second_percent": 55, "third": null, "third_percent": 0, "fourth": null, "fourth_percent": 0}, "nominal_atomic_percent": {"As": 45.0, "Se": 55.0}, "method": "One cell of this glass, which learned potentials quenched from the melt and DFT then relaxed. One cell's values scatter about the glass's. The melts were cooled under a load, which was chosen to bring six trial glasses near their measured densities. So fast a quench leaves more disorder than a real glass has, and the composition may really crystallise or unmix. VASP then calculated the cells in r²SCAN+rVV10 at one k-point, without spin. A cell counts as relaxed if no force is over 0.15 eV/Å. A learned potential proposes how the ions follow a strain or a field, and directions in which it slides are pinned. That can leave one cell's modulus a fifth too high. The moduli are Voigt's averages, an upper bound. Neighbours are counted within 0.4 Å of the sum of their covalent radii but not across four-membered rings, and their means are over the atoms. The mean bond length averages each kind of bond's median. The formation energy is from the elements' crystals and molecules, whose runs had their own cutoff and k-meshes, with no correction. The electrons' responses are plain r²SCAN's. The spectrum is of independent electrons on a finer mesh, with the empty bands raised by HSE06's shift. Tauc's line is fitted where α is 100,000 to 400,000 per cm. The index is at 1550 nm, from that spectrum alone. The index leaves out the defects' absorption, below the Tauc gap or under 0.25 eV in r²SCAN. A nearly gapless cell's index can be a fifth from the others'.", "check_against_measurements": {"summary": "Against measurements on chalcogenide films and glasses, this method's mean error, and its root-mean-square error in a change, were: density 3% low and 4% (32 cases, and 1 with no value); Young's modulus 14% low and 20% (32 cases); index 7% high and 11% (18 cases); dielectric constant κ 4% high and 24% (8 cases, and 2 with no value); Tauc gap 22% low and 29% (27 cases). Over amorphous materials of all sorts, they were 1% high and 2% for 50 bond lengths, and 1% high and 13% for 53 coordination numbers. Between like materials the Tauc gap did no better than predicting no change. There were too few cases to judge dielectric constant κ. No formation energy or thermal conductivity was compared.", "properties": {"density": {"bar": "met", "least_change_taken_as_resolved": "10%"}, "Young's modulus": {"bar": "missed, with an error in a change of 20%, against a bar of 13% and 44% for predicting no change", "least_change_taken_as_resolved": "22%"}, "refractive index": {"bar": "missed, with an error in a change of 11%, against a bar of 3.5% and 22% for predicting no change", "least_change_taken_as_resolved": "13%"}, "mean bond length": {"bar": "missed, with an error in a change of 2.7% among films, against a bar of 2% and 22% for predicting no change", "least_change_taken_as_resolved": "4%"}, "mean coordination number": {"bar": "missed, with an error in a change of 13% (15% among films), against a bar of 10% and 69% for predicting no change", "least_change_taken_as_resolved": "17%"}}, "failed": {"Tauc gap, between like materials": "an error in a change of 29%, against a bar of 9% and 24% for predicting no change"}}, "atoms_in_the_cell": {"As": 46, "Se": 56}, "density_g_per_cm3": 4.364, "youngs_modulus_gpa": 16.924, "mean_coordination": 2.451, "mean_bond_length_angstrom": 2.435, "formation_energy_ev_per_atom": -0.032, "static_dielectric_constant": 10.203, "refractive_index": 2.849, "tauc_gap_ev": 1.55, "bulk_modulus_gpa": 12.875, "shear_modulus_gpa": 6.606, "electronic_dielectric_constant": 7.702, "hse06_gap_between_levels_at_gamma_ev": 1.691, "failures": [], "structure_from_the_learned_potential": {"cubic_cell_side_angstrom": 14.466, "positions_angstrom": {"As": [[13.51, 14.097, 5.197], [11.452, 8.309, 14.461], [6.448, 7.584, 6.578], [11.296, 1.998, 6.952], [11.29, 11.786, 4.204], [10.806, 8.673, 3.139], [8.352, 4.865, 13.898], [5.253, 7.845, 10.918], [4.821, 9.299, 9.001], [1.747, 2.341, 10.578], [14.334, 6.633, 7.456], [4.605, 8.741, 5.268], [13.341, 6.157, 11.289], [4.638, 8.543, 0.687], [6.496, 2.024, 12.681], [7.646, 10.926, 5.507], [0.852, 5.139, 0.066], [0.932, 7.771, 5.471], [7.985, 8.89, 13.171], [14.302, 10.92, 13.087], [2.416, 1.894, 4.098], [2.261, 11.543, 1.389], [2.118, 3.792, 6.836], [9.392, 13.401, 4.075], [1.784, 0.411, 7.656], [10.482, 11.301, 11.933], [3.387, 10.492, 12.174], [8.126, 8.506, 4.973], [1.8, 13.951, 13.106], [5.537, 0.381, 3.915], [8.014, 13.122, 13.777], [6.777, 4.741, 10.467], [12.441, 8.924, 8.924], [10.091, 4.252, 8.953], [0.86, 5.221, 3.585], [4.635, 0.667, 6.261], [7.577, 1.899, 6.609], [3.117, 2.558, 12.702], [13.71, 3.177, 12.955], [10.94, 3.351, 1.034], [11.837, 7.575, 5.091], [10.173, 14.344, 1.899], [0.984, 12.549, 5.027], [5.54, 5.2, 1.285], [10.348, 6.744, 1.618], [13.39, 2.578, 8.136]], "Se": [[5.359, 2.88, 6.785], [14.225, 7.02, 13.42], [9.998, 8.317, 6.53], [2.656, 8.914, 6.735], [1.383, 9.728, 0.052], [5.841, 2.528, 10.393], [9.517, 9.816, 0.334], [4.331, 2.086, 2.7], [1.969, 6.451, 1.827], [10.805, 12.069, 9.654], [6.007, 5.379, 13.37], [7.615, 4.011, 1.581], [2.051, 12.559, 7.201], [10.726, 1.972, 3.0], [4.809, 5.853, 9.645], [6.641, 14.186, 7.19], [5.254, 11.002, 5.737], [13.473, 9.329, 5.546], [7.872, 4.853, 8.325], [7.957, 0.403, 0.975], [6.747, 14.197, 12.0], [1.323, 11.352, 11.225], [4.023, 10.196, 2.354], [8.768, 2.905, 12.541], [10.122, 1.804, 9.068], [11.559, 7.723, 10.924], [13.888, 0.198, 8.217], [2.878, 5.121, 4.935], [10.684, 4.316, 6.604], [7.807, 11.815, 3.248], [12.044, 12.608, 6.352], [7.53, 1.681, 4.219], [4.729, 11.319, 10.263], [0.759, 2.944, 2.68], [12.741, 9.241, 1.813], [14.305, 13.09, 14.183], [7.126, 9.079, 8.327], [12.957, 13.018, 3.008], [1.745, 1.571, 14.383], [12.153, 5.177, 2.084], [14.362, 3.235, 6.035], [1.625, 5.431, 8.505], [12.955, 11.16, 9.623], [8.24, 10.575, 11.435], [0.287, 8.372, 9.08], [2.809, 0.309, 9.832], [3.015, 8.131, 11.678], [2.166, 13.999, 3.495], [10.236, 13.483, 12.943], [11.817, 4.427, 12.07], [2.671, 4.935, 12.94], [12.616, 1.859, 0.137], [6.286, 7.406, 2.037], [3.605, 12.878, 14.354], [14.099, 1.422, 11.359], [6.081, 10.115, 13.983]]}}, "structure_relaxed_by_dft": {"cubic_cell_side_angstrom": 14.413, "positions_angstrom": {"As": [[13.541, 14.103, 5.223], [11.412, 8.282, 14.351], [6.474, 7.53, 6.547], [11.274, 1.98, 6.859], [11.324, 11.776, 4.12], [10.706, 8.75, 3.053], [8.389, 4.825, 13.831], [5.206, 7.777, 10.709], [4.815, 9.366, 8.875], [1.738, 2.32, 10.527], [14.213, 6.7, 7.368], [4.628, 8.713, 5.235], [13.347, 6.147, 11.25], [4.579, 8.434, 0.769], [6.499, 2.025, 12.689], [7.653, 10.898, 5.398], [0.833, 5.118, 0.102], [0.924, 7.757, 5.359], [7.903, 8.85, 13.062], [14.268, 10.728, 12.993], [2.497, 1.899, 4.043], [2.243, 11.485, 1.329], [2.123, 3.814, 6.872], [9.397, 13.341, 4.057], [1.839, 0.341, 7.64], [10.354, 11.281, 11.913], [3.394, 10.328, 12.204], [8.132, 8.47, 4.913], [1.742, 13.808, 12.975], [5.653, 0.465, 3.996], [7.864, 13.077, 13.79], [6.716, 4.741, 10.339], [12.442, 9.117, 8.968], [10.027, 4.217, 8.949], [0.836, 5.199, 3.636], [4.48, 0.652, 6.279], [7.39, 1.8, 6.959], [3.11, 2.463, 12.696], [13.676, 3.16, 12.884], [10.907, 3.414, 1.046], [11.819, 7.668, 4.985], [10.1, 14.352, 1.872], [1.019, 12.512, 4.992], [5.486, 5.133, 1.21], [10.278, 6.756, 1.56], [13.355, 2.498, 8.074]], "Se": [[5.196, 2.817, 7.04], [14.179, 7.025, 13.4], [10.014, 8.408, 6.477], [2.656, 8.867, 6.674], [1.443, 9.603, 0.046], [5.762, 2.53, 10.412], [9.438, 9.756, 0.27], [4.413, 2.054, 2.635], [1.854, 6.494, 1.849], [10.727, 12.061, 9.65], [6.061, 5.442, 13.28], [7.566, 3.937, 1.531], [2.139, 12.442, 7.159], [10.627, 2.022, 2.992], [4.751, 5.784, 9.447], [6.402, 13.985, 7.247], [5.255, 10.982, 5.714], [13.512, 9.388, 5.355], [7.815, 4.722, 8.189], [7.858, 0.46, 1.008], [6.597, 14.146, 11.998], [1.352, 11.228, 11.159], [3.973, 10.161, 2.39], [8.773, 2.877, 12.428], [10.178, 1.766, 9.016], [11.551, 7.68, 10.807], [13.835, 0.106, 8.198], [2.894, 5.054, 4.909], [10.712, 4.328, 6.619], [7.834, 11.755, 3.139], [12.007, 12.617, 6.312], [7.521, 1.864, 4.52], [4.739, 11.267, 10.317], [0.828, 2.952, 2.618], [12.679, 9.288, 1.741], [14.224, 12.897, 14.088], [7.152, 9.042, 8.303], [13.006, 13.064, 2.987], [1.669, 1.482, 14.303], [12.06, 5.214, 2.179], [14.394, 3.112, 5.99], [1.531, 5.483, 8.473], [12.959, 11.324, 9.78], [8.094, 10.639, 11.399], [0.304, 8.436, 8.976], [2.811, 0.279, 9.847], [3.035, 7.962, 11.68], [2.233, 13.932, 3.441], [10.095, 13.453, 12.964], [11.791, 4.443, 12.018], [2.812, 4.833, 13.112], [12.574, 1.911, 0.178], [6.246, 7.308, 2.085], [3.6, 12.766, 14.194], [14.029, 1.383, 11.283], [5.987, 10.007, 13.95]]}}, "run_times": ["melt and quench on a learned NEP in LAMMPS, and an anneal on PET-MAD-S 1.6, 6 runs (98 to 102 atoms): 1,092 to 1,535 s each on 4 vCPUs (AMD EPYC).", "r²SCAN+rVV10 relaxation in VASP, 6 runs (98 to 102 atoms): 554 to 2,174 s each on 16 vCPUs (AMD EPYC, Intel Xeon).", "r²SCAN response to a field in VASP, 4 runs (98 to 102 atoms): 1,520 to 2,463 s each on 16 vCPUs (AMD EPYC).", "r²SCAN+rVV10 force constants in VASP, 4 runs (98 to 102 atoms): 531 to 682 s each on 16 vCPUs (AMD EPYC).", "r²SCAN+rVV10 elastic constants in VASP, 6 runs (98 to 102 atoms): 700 to 1,324 s each on 16 vCPUs (AMD EPYC, Intel Xeon).", "HSE06 levels in VASP, 4 runs (98 to 102 atoms): 207 to 293 s each on 16 vCPUs (AMD EPYC, Intel Xeon).", "r²SCAN optical spectrum in VASP, 4 runs (98 to 102 atoms): 321 to 637 s each on 16 vCPUs (AMD EPYC)."]}